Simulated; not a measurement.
{"formula": "La2CuNpS5", "space_group": "Cmc2_1", "property": "relaxed structure and formation energy", "method": {"name": "r²SCAN", "program": "dft", "known_error": "On compounds of Pa to Cm in our tests, with or without rVV10, it missed over 50 measured formation enthalpies by 0.07 to 0.08 eV per atom and 147 volumes by 2.2% on average."}, "notes": ["A learned potential took the relaxation's first steps, and DFT finished it. No distortion of lower symmetry was looked for, except any that an order of spins or orbitals brings, so the crystal may be unstable against one.", "The values with spin–orbit coupling rest on a further run, with no atom moved and the spins started along c. All the others leave it out. With Pa to Cm we haven't tested the coupling's effect on the formation energy against measurement, and it can differ much between functionals and between programs.", "The hull is built from a list of measured and predicted phases of these elements, in the same method. Most of those were relaxed by a learned potential and then loosely by DFT, which in a few left the potential's cell as it was.", "In our tests the cohesive energies of 22 transition metals missed by 0.4 eV per atom on average, and a compound carries its elements' errors in proportion.", "In our tests the cohesive energies of Th to Cm missed by up to 1 eV per atom.", "The states at the Fermi level are averaged over about 0.1 eV.", "A label such as La1 counts that element's sites, in the structure's order.", "Our list of phases has no other structure of this formula, so none was compared.", "A partly filled 5f shell has several states in r²SCAN, and a calculation can end in one that is up to 0.1 eV per atom above the lowest, with another gap and another ranking of the magnetic orders.", "The moments on neptunium are the spins alone, without the orbital moment, which opposes the spin and is usually as large or larger. The real moments on neptunium, and their order, may be quite different, or they may vanish.", "Neptunium has no stable isotope, so this crystal is radioactive.", "r²SCAN can give a metal moments that are too large, or that the real one lacks, and can choose the wrong order."], "caution": "Some of these results are doubtful; see the notes after them.", "structure": {"cell": {"a": 3.993, "b": 16.68, "c": 12.195}, "sites": [["La", "4a", 0, 0.1139, 0], ["La", "4a", 0, 0.1192, 0.3465], ["Cu", "4a", 0, 0.4516, 0.2711], ["Np", "4a", 0, 0.1781, 0.6655], ["S", "4a", 0, 0.0146, 0.6846], ["S", "4a", 0, 0.2994, 0.0056], ["S", "4a", 0, 0.3152, 0.3279], ["S", "4a", 0, 0.3451, 0.6728], ["S", "4a", 0, 0.4926, 0.9411]], "relaxed_in": "r²SCAN", "before_relaxation": {"source": "a calculated one from the Alexandria database", "space_group": "Cmc2_1", "cell": {"a": 3.965, "b": 16.568, "c": 12.137}, "sites": [["La", "4a", 0, 0.116, 0], ["La", "4a", 0, 0.1183, 0.3497], ["Cu", "4a", 0, 0.4496, 0.2722], ["Np", "4a", 0, 0.1819, 0.6686], ["S", "4a", 0, 0.0199, 0.6819], ["S", "4a", 0, 0.3014, 0.0118], ["S", "4a", 0, 0.3126, 0.3273], ["S", "4a", 0, 0.3465, 0.6742], ["S", "4a", 0, 0.4935, 0.9423]]}}, "values": {"formation_energy_eV_per_atom": -2.04, "energy_above_hull_meV_per_atom": 36, "cohesive_energy_eV_per_atom": 5.47, "band_gap_eV": 0.0, "states_at_fermi_level_per_eV_per_atom": 0.09, "unenhanced_sommerfeld_coefficient_mJ_per_K2_per_mol_of_atoms": 0.22, "density_g_per_cm3": 6.04, "volume_Å3_per_atom": 22.56, "magnetic_order": "ferromagnetic", "kind_of_order_is_decided_in_this_method": false, "net_moment_μB_per_formula_unit": 3.95, "formation_energy_with_spin_orbit_eV_per_atom": -2.023, "band_gap_with_spin_orbit_eV": 0.0, "states_at_fermi_level_with_spin_orbit_per_eV_per_atom": 0.1, "dimensions_of_bonding": 3, "is_polar": true, "nearest_neighbours_Å": {"Cu–S": 2.27, "Np–S": 2.74, "La–S": 2.93}, "neighbours": {"La1 and La2": "8 S at 2.93 to 3.28 Å", "Cu": "4 S (1 at 2.27, 2 at 2.33 and 1 at 2.38 Å) and 2 Np at 3.21 Å [CuS₄ tetrahedron, angles 97 to 118°]", "Np": "6 S at 2.74 to 2.82 Å and 2 Cu at 3.21 Å [NpS₆ octahedron, angles 84 to 101°]", "S1": "2 Cu at 2.33 Å (118° apart), 1 Np at 2.74 Å and 2 La at 2.98 and 3.11 Å", "S2": "2 Np at 2.82 Å and 3 La (1 at 3.09 and 2 at 3.10 Å)", "S3": "1 Cu at 2.38 Å, 2 Np at 2.81 Å and 3 La (2 at 3.13 and 1 at 3.28 Å)", "S4": "1 Np at 2.79 Å and 4 La (2 at 2.97 and 2 at 2.98 Å)", "S5": "1 Cu at 2.27 Å and 4 La (2 at 2.93 and 2 at 2.97 Å)"}, "shortest_distances_of_other_pairs_Å": {"La–Cu": 3.56, "La–La": 3.99, "Cu–Cu": 3.99, "Np–Np": 3.99}, "lowest_mixture_of_other_formulas": [{"formula": "La2NpS5", "space_group": "Pnma", "share_of_atoms": 0.889, "formation_energy_eV_per_atom": -2.336, "structure_is_by_analogy": true}, {"formula": "Cu", "share_of_atoms": 0.111}], "energy_above_that_mixture_meV_per_atom": 36}, "notes_on_the_results": {"notes": ["Through its 8 S, La1 shares faces with 3 La, edges with 3 La, 2 Cu and 3 Np, and corners with 4 La, 2 Cu and 3 Np. Through its 8 S, La2 shares faces with 3 La, edges with 3 La, 2 Cu and 3 Np, and corners with 4 La, 1 Cu and 3 Np. Through its 4 S, Cu shares edges with 4 La and 2 Np, and corners with 3 La and 2 Cu (Cu–S–Cu 118°). Through its 6 S, Np shares edges with 6 La, 2 Cu and 2 Np, and corners with 6 La.", "The formation energy is relative to double hcp La, fcc Cu, α-Np and orthorhombic S₈.", "The magnetic order is undecided, since the lowest states are too close to rank with confidence.", "It has no gap, as the valence and conduction bands overlap, by at least 0.29 eV. r²SCAN puts the filled 5f levels of neptunium too high and the empty ones too low, which can close a gap, and then makes its magnetic order unreliable.", "With spin–orbit coupling it has no gap, as the valence and conduction bands, of both spins together, overlap by at least 0.16 eV. Without it there is none, as they overlap by at least 0.17 eV. The two overlaps come from different k-points, so a change in them needn't all be the coupling's."]}, "run_times": {"relaxation_and_ground_state": ["The learned potential PET-OMat, first guess at the structure, which DFT may not use (18 atoms): 6 s on 4 vCPUs (Intel Xeon).", "r²SCAN single point (18 atoms, 24 k-points, spin-polarised): 2.2 min on 4 vCPUs (Intel Xeon).", "r²SCAN single point, 15 runs (spin-polarised): from 81 s (18 atoms, 144 k-points, light settings) to 19 min (72 atoms, 48 k-points, light settings) on 16 vCPUs (Intel Xeon), summing to 73 min.", "r²SCAN relaxation (18 atoms, 120 k-points, spin-polarised, 7 steps): 13 min on 16 vCPUs (Intel Xeon).", "r²SCAN single point with band energies, 3 runs (18 atoms, 240 k-points, spin-polarised): from 4.5 min (bands at 8 k-points) to 7.7 min (bands at 133 k-points) on 16 vCPUs (Intel Xeon), summing to 17 min.", "r²SCAN single point with density of states (18 atoms, 81 k-points, 648-point k-mesh for the density of states, spin-polarised): 2.9 min on 16 vCPUs (Intel Xeon).", "r²SCAN+SOC single point with density of states (18 atoms, 81 k-points, 648-point k-mesh for the density of states): 26 min on 16 vCPUs (Intel Xeon).", "r²SCAN+SOC single point with band energies (18 atoms, 81 k-points, bands at 16 k-points): 6.3 min on 16 vCPUs (AMD EPYC).", "Together these used 37 vCPU-hours."]}}